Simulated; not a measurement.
{"material": "amorphous Ga₀.₈La₀.₂O₁.₅ on 4H-SiC", "family": "amorphous insulators on GaN and silicon carbide", "design": {"channel": "4H-SiC", "host": "Ga", "guest": "La", "share": 0.2, "nitrogen": 0}, "what": "one periodic stack of amorphous Ga₀.₈La₀.₂O₁.₅ and 4H-SiC(0001), with two interfaces", "formula": "Ga35La9C120H24O78Si120", "method": "Quenched from the melt with the learned potential PET-MAD, and partly relaxed in r²SCAN with the channel's inner planes held. The barriers use this stack's line-up, HSE06 edges for the channel, and dielectric-dependent PBE0 edges for the vibrating glass. The channel is two mirrored halves, whose backs are capped with hydrogen and face each other across a gap.", "check_against_measurements": {"summary": "Barriers for holes were compared with 18 photoemission values from three groups, mostly of simple oxides on GaN. A change of insulator within one group's values was 0.63 eV off, against 1.03 eV for predicting no change, but among the metal oxides alone it was hardly better than predicting no change. Barriers for electrons failed the same check (1.6 eV off, no better than no change), and oxynitrides, the interface's own dipole and the other properties are unchecked.", "properties": {"barrier for holes": {"bar": "missed, with an error in a change of 0.63 eV, where 0.5 was allowed and predicting no change gives 1.03", "least_change_taken_as_resolved": "0.65 eV"}}, "failed": {"barrier for electrons": "an error in a change of 1.63 eV, against a bar of 0.50 and 1.60 for predicting no change"}}, "known_limit": "Against 12 measured cases on GaN and SiC, ten of this method's conduction edges were within about 0.8 eV, as often high as low. MgO's was about 3 eV too low, and that of an oxide of Al and Ti 1.5 eV too high. So a change in the barrier for electrons between insulators was no better than predicting none.", "caveats": ["By our own rule, a cell is partly crystallised if its cations' strongest Bragg peak is over half a perfect crystal's. Glassy ones have 0.15 to 0.4 of it, and some lie between.", "The hybrid's gaps of these glasses can miss those of real films by about 2 eV either way. Silica's is 9.9 eV against a measured 8.9 (Afanas'ev and Stesmans, 2000), and MgO's barriers on GaN are 2.3 eV for holes and 0.1 for electrons, against a measured 1.2 and 2.8 (Supardan and colleagues, 2019)."], "quench_ps": 13.8, "partly_crystallised": false, "strongest_bragg_peak_of_the_cations": 0.166, "barriers_ev": {"electrons": -0.414, "holes": 2.332}, "r2scan_gap_at_one_k_point_ev": 2.321, "largest_force_left_ev_angstrom": 0.066, "structure_from_learned_potential": {"lattice_angstrom": [[9.228, 5.328, 0.0], [-9.228, 5.328, 0.0], [0.0, 0.0, 45.415]], "sites_fractional": [["Si", 0.9964, 0.5039, 0.6031], ["Si", 0.1615, 0.8347, 0.6048], ["Si", 0.9958, 0.001, 0.6033], ["Si", 0.1631, 0.3339, 0.6042], ["Si", 0.3312, 0.669, 0.605], ["Si", 0.3292, 0.1658, 0.6027], ["Si", 0.5, 0.4997, 0.6032], ["Si", 0.6613, 0.8358, 0.6051], ["Si", 0.4926, 0.9987, 0.6039], ["Si", 0.6613, 0.3318, 0.6024], ["Si", 0.8305, 0.6683, 0.6026], ["Si", 0.8278, 0.1687, 0.6019], ["C", 0.1646, 0.6692, 0.5907], ["C", 0.3277, 0.9988, 0.5899], ["C", 0.1641, 0.1685, 0.5897], ["C", 0.3312, 0.501, 0.5911], ["C", 0.496, 0.8342, 0.5901], ["C", 0.4961, 0.3324, 0.5891], ["C", 0.6637, 0.6696, 0.5901], ["C", 0.8286, 0.0008, 0.5899], ["C", 0.6603, 0.1648, 0.5894], ["C", 0.829, 0.4996, 0.5891], ["C", 0.9981, 0.8351, 0.5896], ["C", 0.998, 0.3362, 0.5897], ["Si", 0.1665, 0.6674, 0.5485], ["Si", 0.332, 0.9993, 0.5481], ["Si", 0.1662, 0.1672, 0.5481], ["Si", 0.3328, 0.5002, 0.5486], ["Si", 0.4994, 0.8334, 0.5484], ["Si", 0.4993, 0.3332, 0.5477], ["Si", 0.6661, 0.6675, 0.5483], ["Si", 0.8321, 0.9996, 0.5482], ["Si", 0.6653, 0.1659, 0.5478], ["Si", 0.8326, 0.4998, 0.5478], ["Si", 0.0001, 0.8338, 0.5481], ["Si", 0.0, 0.334, 0.548], ["C", 0.1667, 0.5, 0.5342], ["C", 0.3333, 0.8333, 0.5342], ["C", 0.1667, 1.0, 0.5342], ["C", 0.3333, 0.3333, 0.5342], ["C", 0.5, 0.6667, 0.5342], ["C", 0.5, 0.1667, 0.5342], ["C", 0.6667, 0.5, 0.5342], ["C", 0.8333, 0.8333, 0.5342], ["C", 0.6667, 1.0, 0.5342], ["C", 0.8333, 0.3333, 0.5342], ["C", 0.0, 0.6667, 0.5342], ["C", 0.0, 0.1667, 0.5342], ["Si", 0.1667, 0.5, 0.4925], ["Si", 0.3333, 0.8333, 0.4925], ["Si", 0.1667, 1.0, 0.4925], ["Si", 0.3333, 0.3333, 0.4925], ["Si", 0.5, 0.6667, 0.4925], ["Si", 0.5, 0.1667, 0.4925], ["Si", 0.6667, 0.5, 0.4925], ["Si", 0.8333, 0.8333, 0.4925], ["Si", 0.6667, 1.0, 0.4925], ["Si", 0.8333, 0.3333, 0.4925], ["Si", 0.0, 0.6667, 0.4925], ["Si", 0.0, 0.1667, 0.4925], ["C", 0.1667, 0.6667, 0.4787], ["C", 0.3333, 0.0, 0.4787], ["C", 0.1667, 0.1667, 0.4787], ["C", 0.3333, 0.5, 0.4787], ["C", 0.5, 0.8333, 0.4787], ["C", 0.5, 0.3333, 0.4787], ["C", 0.6667, 0.6667, 0.4787], ["C", 0.8333, 0.0, 0.4787], ["C", 0.6667, 0.1667, 0.4787], ["C", 0.8333, 0.5, 0.4787], ["C", 0.0, 0.8333, 0.4787], ["C", 0.0, 0.3333, 0.4787], ["Si", 0.1667, 0.6667, 0.4371], ["Si", 0.3333, 0.0, 0.4371], ["Si", 0.1667, 0.1667, 0.4371], ["Si", 0.3333, 0.5, 0.4371], ["Si", 0.5, 0.8333, 0.4371], ["Si", 0.5, 0.3333, 0.4371], ["Si", 0.6667, 0.6667, 0.4371], ["Si", 0.8333, 0.0, 0.4371], ["Si", 0.6667, 0.1667, 0.4371], ["Si", 0.8333, 0.5, 0.4371], ["Si", 0.0, 0.8333, 0.4371], ["Si", 0.0, 0.3333, 0.4371], ["C", 1.0, 0.5, 0.4234], ["C", 0.1667, 0.8333, 0.4234], ["C", 0.0, 0.0, 0.4234], ["C", 0.1667, 0.3333, 0.4234], ["C", 0.3333, 0.6667, 0.4234], ["C", 0.3333, 0.1667, 0.4234], ["C", 0.5, 0.5, 0.4234], ["C", 0.6667, 0.8333, 0.4234], ["C", 0.5, 1.0, 0.4234], ["C", 0.6667, 0.3333, 0.4234], ["C", 0.8333, 0.6667, 0.4234], ["C", 0.8333, 0.1667, 0.4234], ["Si", 1.0, 0.5, 0.3817], ["Si", 0.1667, 0.8333, 0.3817], ["Si", 0.0, 0.0, 0.3817], ["Si", 0.1667, 0.3333, 0.3817], ["Si", 0.3333, 0.6667, 0.3817], ["Si", 0.3333, 0.1667, 0.3817], ["Si", 0.5, 0.5, 0.3817], ["Si", 0.6667, 0.8333, 0.3817], ["Si", 0.5, 1.0, 0.3817], ["Si", 0.6667, 0.3333, 0.3817], ["Si", 0.8333, 0.6667, 0.3817], ["Si", 0.8333, 0.1667, 0.3817], ["C", 0.1667, 0.6667, 0.3678], ["C", 0.3333, 0.0, 0.3678], ["C", 0.1667, 0.1667, 0.3678], ["C", 0.3333, 0.5, 0.3678], ["C", 0.5, 0.8333, 0.3678], ["C", 0.5, 0.3333, 0.3678], ["C", 0.6667, 0.6667, 0.3678], ["C", 0.8333, 0.0, 0.3678], ["C", 0.6667, 0.1667, 0.3678], ["C", 0.8333, 0.5, 0.3678], ["C", 0.0, 0.8333, 0.3678], ["C", 0.0, 0.3333, 0.3678], ["H", 0.1667, 0.6667, 0.3442], ["H", 0.3333, 0.0, 0.3442], ["H", 0.1667, 0.1667, 0.3442], ["H", 0.3333, 0.5, 0.3442], ["H", 0.5, 0.8333, 0.3442], ["H", 0.5, 0.3333, 0.3442], ["H", 0.6667, 0.6667, 0.3442], ["H", 0.8333, 0.0, 0.3442], ["H", 0.6667, 0.1667, 0.3442], ["H", 0.8333, 0.5, 0.3442], ["H", 0.0, 0.8333, 0.3442], ["H", 0.0, 0.3333, 0.3442], ["Si", 0.0045, 0.5017, 0.001], ["Si", 0.17, 0.8356, 0.0005], ["Si", 0.0003, 0.9996, 0.0014], ["Si", 0.1688, 0.3325, 0.0004], ["Si", 0.3366, 0.6647, 0.9988], ["Si", 0.3341, 0.1684, 0.9996], ["Si", 0.5077, 0.5026, 0.9993], ["Si", 0.6699, 0.8339, 0.9994], ["Si", 0.5002, 0.0002, 0.9979], ["Si", 0.6726, 0.338, 0.9988], ["Si", 0.8369, 0.6701, 0.0005], ["Si", 0.8367, 0.1672, 1.0], ["C", 0.1711, 0.6679, 0.0137], ["C", 0.3367, 0.0029, 0.0135], ["C", 0.1672, 0.1661, 0.0142], ["C", 0.3373, 0.4986, 0.0132], ["C", 0.5027, 0.8342, 0.0126], ["C", 0.5035, 0.3339, 0.0131], ["C", 0.6704, 0.6692, 0.0139], ["C", 0.8339, 0.0002, 0.014], ["C", 0.669, 0.1682, 0.0124], ["C", 0.8373, 0.5035, 0.0138], ["C", 0.0015, 0.8344, 0.0145], ["C", 0.0027, 0.334, 0.0142], ["Si", 0.1678, 0.667, 0.0552], ["Si", 0.3344, 0.0008, 0.0551], ["Si", 0.1669, 0.1666, 0.0556], ["Si", 0.3341, 0.4998, 0.055], ["Si", 0.5004, 0.8336, 0.0547], ["Si", 0.5006, 0.3333, 0.055], ["Si", 0.6671, 0.6671, 0.0554], ["Si", 0.833, 0.9998, 0.0555], ["Si", 0.6666, 0.1669, 0.0546], ["Si", 0.8338, 0.5006, 0.0554], ["Si", 0.0, 0.8333, 0.0557], ["Si", 0.0004, 0.3334, 0.0556], ["C", 0.1667, 0.5, 0.0692], ["C", 0.3333, 0.8333, 0.0692], ["C", 0.1667, 1.0, 0.0692], ["C", 0.3333, 0.3333, 0.0692], ["C", 0.5, 0.6667, 0.0692], ["C", 0.5, 0.1667, 0.0692], ["C", 0.6667, 0.5, 0.0692], ["C", 0.8333, 0.8333, 0.0692], ["C", 0.6667, 1.0, 0.0692], ["C", 0.8333, 0.3333, 0.0692], ["C", 0.0, 0.6667, 0.0692], ["C", 0.0, 0.1667, 0.0692], ["Si", 0.1667, 0.5, 0.1109], ["Si", 0.3333, 0.8333, 0.1109], ["Si", 0.1667, 1.0, 0.1109], ["Si", 0.3333, 0.3333, 0.1109], ["Si", 0.5, 0.6667, 0.1109], ["Si", 0.5, 0.1667, 0.1109], ["Si", 0.6667, 0.5, 0.1109], ["Si", 0.8333, 0.8333, 0.1109], ["Si", 0.6667, 1.0, 0.1109], ["Si", 0.8333, 0.3333, 0.1109], ["Si", 0.0, 0.6667, 0.1109], ["Si", 0.0, 0.1667, 0.1109], ["C", 0.1667, 0.6667, 0.1248], ["C", 0.3333, 0.0, 0.1248], ["C", 0.1667, 0.1667, 0.1248], ["C", 0.3333, 0.5, 0.1248], ["C", 0.5, 0.8333, 0.1248], ["C", 0.5, 0.3333, 0.1248], ["C", 0.6667, 0.6667, 0.1248], ["C", 0.8333, 0.0, 0.1248], ["C", 0.6667, 0.1667, 0.1248], ["C", 0.8333, 0.5, 0.1248], ["C", 0.0, 0.8333, 0.1248], ["C", 0.0, 0.3333, 0.1248], ["Si", 0.1667, 0.6667, 0.1663], ["Si", 0.3333, 0.0, 0.1663], ["Si", 0.1667, 0.1667, 0.1663], ["Si", 0.3333, 0.5, 0.1663], ["Si", 0.5, 0.8333, 0.1663], ["Si", 0.5, 0.3333, 0.1663], ["Si", 0.6667, 0.6667, 0.1663], ["Si", 0.8333, 0.0, 0.1663], ["Si", 0.6667, 0.1667, 0.1663], ["Si", 0.8333, 0.5, 0.1663], ["Si", 0.0, 0.8333, 0.1663], ["Si", 0.0, 0.3333, 0.1663], ["C", 1.0, 0.5, 0.1801], ["C", 0.1667, 0.8333, 0.1801], ["C", 0.0, 0.0, 0.1801], ["C", 0.1667, 0.3333, 0.1801], ["C", 0.3333, 0.6667, 0.1801], ["C", 0.3333, 0.1667, 0.1801], ["C", 0.5, 0.5, 0.1801], ["C", 0.6667, 0.8333, 0.1801], ["C", 0.5, 1.0, 0.1801], ["C", 0.6667, 0.3333, 0.1801], ["C", 0.8333, 0.6667, 0.1801], ["C", 0.8333, 0.1667, 0.1801], ["Si", 1.0, 0.5, 0.2218], ["Si", 0.1667, 0.8333, 0.2218], ["Si", 0.0, 0.0, 0.2218], ["Si", 0.1667, 0.3333, 0.2218], ["Si", 0.3333, 0.6667, 0.2218], ["Si", 0.3333, 0.1667, 0.2218], ["Si", 0.5, 0.5, 0.2218], ["Si", 0.6667, 0.8333, 0.2218], ["Si", 0.5, 1.0, 0.2218], ["Si", 0.6667, 0.3333, 0.2218], ["Si", 0.8333, 0.6667, 0.2218], ["Si", 0.8333, 0.1667, 0.2218], ["C", 0.1667, 0.6667, 0.2357], ["C", 0.3333, 0.0, 0.2357], ["C", 0.1667, 0.1667, 0.2357], ["C", 0.3333, 0.5, 0.2357], ["C", 0.5, 0.8333, 0.2357], ["C", 0.5, 0.3333, 0.2357], ["C", 0.6667, 0.6667, 0.2357], ["C", 0.8333, 0.0, 0.2357], ["C", 0.6667, 0.1667, 0.2357], ["C", 0.8333, 0.5, 0.2357], ["C", 0.0, 0.8333, 0.2357], ["C", 0.0, 0.3333, 0.2357], ["H", 0.1667, 0.6667, 0.2592], ["H", 0.3333, 0.0, 0.2592], ["H", 0.1667, 0.1667, 0.2592], ["H", 0.3333, 0.5, 0.2592], ["H", 0.5, 0.8333, 0.2592], ["H", 0.5, 0.3333, 0.2592], ["H", 0.6667, 0.6667, 0.2592], ["H", 0.8333, 0.0, 0.2592], ["H", 0.6667, 0.1667, 0.2592], ["H", 0.8333, 0.5, 0.2592], ["H", 0.0, 0.8333, 0.2592], ["H", 0.0, 0.3333, 0.2592], ["O", 0.1553, 0.8372, 0.642], ["La", 0.9685, 0.1317, 0.7763], ["O", 0.5342, 0.5156, 0.9637], ["O", 0.2708, 0.2531, 0.9057], ["O", 0.8525, 0.1646, 0.9638], ["O", 0.5484, 0.0218, 0.8484], ["Ga", 0.5787, 0.1579, 0.715], ["O", 0.8099, 0.693, 0.8571], ["O", 0.9465, 0.8435, 0.7992], ["O", 0.9959, 0.9955, 0.9642], ["Ga", 0.1452, 0.3079, 0.8899], ["O", 0.681, 0.0058, 0.914], ["Ga", 0.5454, 0.1978, 0.8472], ["O", 0.473, 0.1906, 0.6881], ["O", 0.4557, 0.869, 0.7835], ["Ga", 0.3956, 0.0066, 0.7833], ["Ga", 0.3102, 0.0032, 0.6674], ["O", 0.6466, 0.8362, 0.6412], ["Ga", 0.3535, 0.6144, 0.9258], ["Ga", 0.0078, 0.9576, 0.7028], ["Ga", 0.7408, 0.0599, 0.8402], ["O", 0.0055, 0.6792, 0.9195], ["O", 0.8688, 0.3583, 0.9178], ["O", 0.2721, 0.6314, 0.7345], ["O", 0.7165, 0.3665, 0.8546], ["O", 0.988, 0.5132, 0.6396], ["O", 0.15, 0.3275, 0.641], ["O", 0.7084, 0.5489, 0.8005], ["O", 0.6518, 0.6885, 0.7353], ["Ga", 0.981, 0.1623, 0.6557], ["O", 0.9393, 0.0802, 0.6924], ["O", 0.1638, 0.8405, 0.9655], ["O", 0.6541, 0.3219, 0.6388], ["O", 0.1771, 0.3389, 0.851], ["La", 0.0309, 0.4219, 0.8348], ["O", 0.5419, 0.1423, 0.904], ["Ga", 0.6695, 0.6763, 0.9366], ["Ga", 0.8556, 0.5044, 0.9399], ["Ga", 0.7401, 0.1928, 0.8986], ["O", 0.6417, 0.0438, 0.6969], ["O", 0.324, 0.1823, 0.9637], ["O", 0.3471, 0.8778, 0.6919], ["Ga", 0.8801, 0.511, 0.7172], ["O", 0.4951, 0.0022, 0.9626], ["Ga", 0.2272, 0.0612, 0.8826], ["O", 0.3373, 0.6553, 0.9637], ["O", 0.5937, 0.7085, 0.7975], ["O", 0.4063, 0.4064, 0.6917], ["Ga", 0.8237, 0.0042, 0.9379], ["Ga", 0.0223, 0.8341, 0.9417], ["O", 0.7889, 0.4901, 0.682], ["Ga", 0.4176, 0.7052, 0.8052], ["La", 0.5022, 0.3335, 0.9258], ["Ga", 0.8365, 0.1609, 0.7103], ["O", 0.4673, 0.1104, 0.7485], ["O", 0.7694, 0.9019, 0.8427], ["Ga", 0.1565, 0.1542, 0.9413], ["O", 0.7304, 0.5268, 0.9116], ["Ga", 0.8686, 0.8739, 0.8743], ["O", 0.6872, 0.3602, 0.963], ["O", 0.1691, 0.4683, 0.912], ["Ga", 0.4715, 0.3239, 0.6617], ["La", 0.373, 0.3472, 0.8161], ["O", 0.1975, 0.0436, 0.6934], ["Ga", 0.4897, 0.9623, 0.9238], ["Ga", 0.6147, 0.5797, 0.7681], ["Ga", 0.0105, 0.3413, 0.941], ["La", 0.3133, 0.2266, 0.7309], ["Ga", 0.4911, 0.8518, 0.6632], ["O", 0.782, 0.0695, 0.7461], ["O", 0.9149, 0.7726, 0.6911], ["O", 0.376, 0.1933, 0.8578], ["La", 0.741, 0.3481, 0.7819], ["O", 0.5075, 0.6014, 0.9125], ["O", 0.5089, 0.4887, 0.6392], ["O", 0.1371, 0.9932, 0.9185], ["O", 0.156, 0.3179, 0.9639], ["La", 0.5624, 0.8453, 0.7377], ["O", 0.6878, 0.8355, 0.9626], ["Ga", 0.1744, 0.4805, 0.7615], ["O", 0.3354, 0.6753, 0.6412], ["O", 0.0164, 0.5859, 0.867], ["O", 0.2594, 0.9271, 0.8145], ["O", 0.0023, 0.424, 0.7811], ["O", 0.0651, 0.629, 0.6978], ["O", 0.9995, 0.9621, 0.7435], ["O", 0.8313, 0.1845, 0.6384], ["O", 0.2912, 0.5132, 0.7945], ["O", 0.8536, 0.1998, 0.8674], ["O", 0.4894, 0.7238, 0.691], ["O", 0.3463, 0.7764, 0.9099], ["La", 0.6656, 0.6577, 0.6794], ["O", 0.0587, 0.995, 0.8584], ["Ga", 0.8233, 0.5418, 0.8748], ["O", 0.3364, 0.1628, 0.6392], ["Ga", 0.1151, 0.9747, 0.8202], ["O", 0.9401, 0.3242, 0.687], ["O", 0.8174, 0.1816, 0.8085], ["O", 0.7559, 0.3143, 0.73], ["O", 0.8353, 0.6724, 0.6381], ["O", 0.0015, 0.1738, 0.9182], ["Ga", 0.155, 0.7142, 0.8949], ["Ga", 0.3505, 0.8793, 0.845], ["Ga", 0.2167, 0.7668, 0.7214], ["O", 0.2429, 0.893, 0.8748], ["O", 0.1848, 0.1417, 0.7978], ["O", 0.9972, 0.4879, 0.9648], ["O", 0.8423, 0.6775, 0.9629], ["O", 0.8325, 0.8484, 0.9148], ["O", 0.5131, 0.1914, 0.8058], ["Ga", 0.9943, 0.8, 0.7603], ["O", 0.9932, 0.0119, 0.6388], ["O", 0.1872, 0.8511, 0.7538], ["La", 0.2486, 0.5101, 0.6835], ["O", 0.4673, 0.3927, 0.7662], ["Ga", 0.9822, 0.6836, 0.6637], ["Ga", 0.7615, 0.7291, 0.8192], ["Ga", 0.8258, 0.3574, 0.6595], ["O", 0.8779, 0.6044, 0.7509], ["O", 0.1446, 0.3126, 0.7424], ["O", 0.4725, 0.9885, 0.6403], ["O", 0.3258, 0.7014, 0.8393]]}, "structure_after_r2scan": {"lattice_angstrom": [[9.228, 5.328, 0.0], [-9.228, 5.328, 0.0], [0.0, 0.0, 45.415]], "sites_fractional": [["Si", 0.9954, 0.5019, 0.6033], ["Si", 0.1616, 0.8333, 0.6046], ["Si", 0.9959, 0.9979, 0.6027], ["Si", 0.1636, 0.3334, 0.6039], ["Si", 0.3307, 0.6669, 0.6049], ["Si", 0.3293, 0.1646, 0.6027], ["Si", 0.5001, 0.4984, 0.6033], ["Si", 0.6612, 0.8344, 0.6051], ["Si", 0.4924, 0.9972, 0.6038], ["Si", 0.6609, 0.3307, 0.6022], ["Si", 0.8304, 0.6668, 0.6026], ["Si", 0.8287, 0.1681, 0.6025], ["C", 0.1641, 0.6673, 0.5908], ["C", 0.328, 0.998, 0.5898], ["C", 0.164, 0.1672, 0.5897], ["C", 0.3315, 0.4999, 0.5911], ["C", 0.4957, 0.8328, 0.5901], ["C", 0.4959, 0.3313, 0.589], ["C", 0.6637, 0.6684, 0.5902], ["C", 0.8289, 0.0, 0.59], ["C", 0.6611, 0.1637, 0.5897], ["C", 0.8286, 0.4983, 0.589], ["C", 0.9979, 0.833, 0.5893], ["C", 0.9979, 0.3352, 0.5898], ["Si", 0.1663, 0.667, 0.5486], ["Si", 0.332, 0.999, 0.5481], ["Si", 0.1664, 0.167, 0.5481], ["Si", 0.3329, 0.4999, 0.5486], ["Si", 0.4993, 0.8331, 0.5484], ["Si", 0.4993, 0.333, 0.5477], ["Si", 0.6661, 0.6673, 0.5484], ["Si", 0.832, 0.9996, 0.5482], ["Si", 0.6655, 0.1656, 0.5479], ["Si", 0.8325, 0.4996, 0.5478], ["Si", 0.0001, 0.8334, 0.548], ["Si", 0.9999, 0.3339, 0.5481], ["C", 0.1667, 0.5, 0.5342], ["C", 0.3333, 0.8333, 0.5342], ["C", 0.1667, 1.0, 0.5342], ["C", 0.3333, 0.3333, 0.5342], ["C", 0.5, 0.6667, 0.5342], ["C", 0.5, 0.1667, 0.5342], ["C", 0.6667, 0.5, 0.5342], ["C", 0.8333, 0.8333, 0.5342], ["C", 0.6667, 1.0, 0.5342], ["C", 0.8333, 0.3333, 0.5342], ["C", 0.0, 0.6667, 0.5342], ["C", 0.0, 0.1667, 0.5342], ["Si", 0.1667, 0.5, 0.4925], ["Si", 0.3333, 0.8333, 0.4925], ["Si", 0.1667, 1.0, 0.4925], ["Si", 0.3333, 0.3333, 0.4925], ["Si", 0.5, 0.6667, 0.4925], ["Si", 0.5, 0.1667, 0.4925], ["Si", 0.6667, 0.5, 0.4925], ["Si", 0.8333, 0.8333, 0.4925], ["Si", 0.6667, 1.0, 0.4925], ["Si", 0.8333, 0.3333, 0.4925], ["Si", 0.0, 0.6667, 0.4925], ["Si", 0.0, 0.1667, 0.4925], ["C", 0.1667, 0.6667, 0.4787], ["C", 0.3333, 0.0, 0.4787], ["C", 0.1667, 0.1667, 0.4787], ["C", 0.3333, 0.5, 0.4787], ["C", 0.5, 0.8333, 0.4787], ["C", 0.5, 0.3333, 0.4787], ["C", 0.6667, 0.6667, 0.4787], ["C", 0.8333, 0.0, 0.4787], ["C", 0.6667, 0.1667, 0.4787], ["C", 0.8333, 0.5, 0.4787], ["C", 0.0, 0.8333, 0.4787], ["C", 0.0, 0.3333, 0.4787], ["Si", 0.1667, 0.6667, 0.4371], ["Si", 0.3333, 0.0, 0.4371], ["Si", 0.1667, 0.1667, 0.4371], ["Si", 0.3333, 0.5, 0.4371], ["Si", 0.5, 0.8333, 0.4371], ["Si", 0.5, 0.3333, 0.4371], ["Si", 0.6667, 0.6667, 0.4371], ["Si", 0.8333, 0.0, 0.4371], ["Si", 0.6667, 0.1667, 0.4371], ["Si", 0.8333, 0.5, 0.4371], ["Si", 0.0, 0.8333, 0.4371], ["Si", 0.0, 0.3333, 0.4371], ["C", 1.0, 0.5, 0.4234], ["C", 0.1667, 0.8333, 0.4234], ["C", 0.0, 0.0, 0.4234], ["C", 0.1667, 0.3333, 0.4234], ["C", 0.3333, 0.6667, 0.4234], ["C", 0.3333, 0.1667, 0.4234], ["C", 0.5, 0.5, 0.4234], ["C", 0.6667, 0.8333, 0.4234], ["C", 0.5, 1.0, 0.4234], ["C", 0.6667, 0.3333, 0.4234], ["C", 0.8333, 0.6667, 0.4234], ["C", 0.8333, 0.1667, 0.4234], ["Si", 1.0, 0.5, 0.3817], ["Si", 0.1667, 0.8333, 0.3817], ["Si", 0.0, 0.0, 0.3817], ["Si", 0.1667, 0.3333, 0.3817], ["Si", 0.3333, 0.6667, 0.3817], ["Si", 0.3333, 0.1667, 0.3817], ["Si", 0.5, 0.5, 0.3817], ["Si", 0.6667, 0.8333, 0.3817], ["Si", 0.5, 1.0, 0.3817], ["Si", 0.6667, 0.3333, 0.3817], ["Si", 0.8333, 0.6667, 0.3817], ["Si", 0.8333, 0.1667, 0.3817], ["C", 0.1667, 0.6667, 0.3678], ["C", 0.3333, 0.0, 0.3678], ["C", 0.1667, 0.1667, 0.3678], ["C", 0.3333, 0.5, 0.3678], ["C", 0.5, 0.8333, 0.3678], ["C", 0.5, 0.3333, 0.3678], ["C", 0.6667, 0.6667, 0.3678], ["C", 0.8333, 0.0, 0.3678], ["C", 0.6667, 0.1667, 0.3678], ["C", 0.8333, 0.5, 0.3678], ["C", 0.0, 0.8333, 0.3678], ["C", 0.0, 0.3333, 0.3678], ["H", 0.1667, 0.6667, 0.3442], ["H", 0.3333, 0.0, 0.3442], ["H", 0.1667, 0.1667, 0.3442], ["H", 0.3333, 0.5, 0.3442], ["H", 0.5, 0.8333, 0.3442], ["H", 0.5, 0.3333, 0.3442], ["H", 0.6667, 0.6667, 0.3442], ["H", 0.8333, 0.0, 0.3442], ["H", 0.6667, 0.1667, 0.3442], ["H", 0.8333, 0.5, 0.3442], ["H", 0.0, 0.8333, 0.3442], ["H", 0.0, 0.3333, 0.3442], ["Si", 0.0053, 0.5005, 0.0009], ["Si", 0.1693, 0.8339, 0.0001], ["Si", 0.0011, 0.9985, 0.0015], ["Si", 0.17, 0.3314, 0.0007], ["Si", 0.3375, 0.6639, 0.9989], ["Si", 0.335, 0.1668, 0.9999], ["Si", 0.5071, 0.5007, 0.9998], ["Si", 0.6703, 0.8334, 0.0003], ["Si", 0.5006, 0.9987, 0.9981], ["Si", 0.6739, 0.3366, 0.9988], ["Si", 0.8365, 0.668, 0.0002], ["Si", 0.8378, 0.1663, 0.0001], ["C", 0.1716, 0.6671, 0.0134], ["C", 0.3366, 0.001, 0.0134], ["C", 0.1681, 0.1649, 0.0143], ["C", 0.3376, 0.4978, 0.0134], ["C", 0.5029, 0.8333, 0.0128], ["C", 0.5044, 0.3326, 0.0131], ["C", 0.6705, 0.6678, 0.014], ["C", 0.835, 0.9996, 0.0142], ["C", 0.6697, 0.1669, 0.0123], ["C", 0.8382, 0.5025, 0.0136], ["C", 0.0012, 0.8328, 0.0143], ["C", 0.0036, 0.3333, 0.0142], ["Si", 0.1678, 0.6668, 0.0551], ["Si", 0.3342, 0.0003, 0.055], ["Si", 0.1669, 0.1662, 0.0557], ["Si", 0.3341, 0.4995, 0.0551], ["Si", 0.5003, 0.8334, 0.0548], ["Si", 0.5007, 0.3328, 0.055], ["Si", 0.6673, 0.6669, 0.0555], ["Si", 0.8332, 0.9998, 0.0557], ["Si", 0.6667, 0.1666, 0.0546], ["Si", 0.834, 0.5006, 0.0553], ["Si", 0.9998, 0.8329, 0.0556], ["Si", 0.0006, 0.3333, 0.0556], ["C", 0.1667, 0.5, 0.0692], ["C", 0.3333, 0.8333, 0.0692], ["C", 0.1667, 1.0, 0.0692], ["C", 0.3333, 0.3333, 0.0692], ["C", 0.5, 0.6667, 0.0692], ["C", 0.5, 0.1667, 0.0692], ["C", 0.6667, 0.5, 0.0692], ["C", 0.8333, 0.8333, 0.0692], ["C", 0.6667, 1.0, 0.0692], ["C", 0.8333, 0.3333, 0.0692], ["C", 0.0, 0.6667, 0.0692], ["C", 0.0, 0.1667, 0.0692], ["Si", 0.1667, 0.5, 0.1109], ["Si", 0.3333, 0.8333, 0.1109], ["Si", 0.1667, 1.0, 0.1109], ["Si", 0.3333, 0.3333, 0.1109], ["Si", 0.5, 0.6667, 0.1109], ["Si", 0.5, 0.1667, 0.1109], ["Si", 0.6667, 0.5, 0.1109], ["Si", 0.8333, 0.8333, 0.1109], ["Si", 0.6667, 1.0, 0.1109], ["Si", 0.8333, 0.3333, 0.1109], ["Si", 0.0, 0.6667, 0.1109], ["Si", 0.0, 0.1667, 0.1109], ["C", 0.1667, 0.6667, 0.1248], ["C", 0.3333, 0.0, 0.1248], ["C", 0.1667, 0.1667, 0.1248], ["C", 0.3333, 0.5, 0.1248], ["C", 0.5, 0.8333, 0.1248], ["C", 0.5, 0.3333, 0.1248], ["C", 0.6667, 0.6667, 0.1248], ["C", 0.8333, 0.0, 0.1248], ["C", 0.6667, 0.1667, 0.1248], ["C", 0.8333, 0.5, 0.1248], ["C", 0.0, 0.8333, 0.1248], ["C", 0.0, 0.3333, 0.1248], ["Si", 0.1667, 0.6667, 0.1663], ["Si", 0.3333, 0.0, 0.1663], ["Si", 0.1667, 0.1667, 0.1663], ["Si", 0.3333, 0.5, 0.1663], ["Si", 0.5, 0.8333, 0.1663], ["Si", 0.5, 0.3333, 0.1663], ["Si", 0.6667, 0.6667, 0.1663], ["Si", 0.8333, 0.0, 0.1663], ["Si", 0.6667, 0.1667, 0.1663], ["Si", 0.8333, 0.5, 0.1663], ["Si", 0.0, 0.8333, 0.1663], ["Si", 0.0, 0.3333, 0.1663], ["C", 1.0, 0.5, 0.1801], ["C", 0.1667, 0.8333, 0.1801], ["C", 0.0, 0.0, 0.1801], ["C", 0.1667, 0.3333, 0.1801], ["C", 0.3333, 0.6667, 0.1801], ["C", 0.3333, 0.1667, 0.1801], ["C", 0.5, 0.5, 0.1801], ["C", 0.6667, 0.8333, 0.1801], ["C", 0.5, 1.0, 0.1801], ["C", 0.6667, 0.3333, 0.1801], ["C", 0.8333, 0.6667, 0.1801], ["C", 0.8333, 0.1667, 0.1801], ["Si", 1.0, 0.5, 0.2218], ["Si", 0.1667, 0.8333, 0.2218], ["Si", 0.0, 0.0, 0.2218], ["Si", 0.1667, 0.3333, 0.2218], ["Si", 0.3333, 0.6667, 0.2218], ["Si", 0.3333, 0.1667, 0.2218], ["Si", 0.5, 0.5, 0.2218], ["Si", 0.6667, 0.8333, 0.2218], ["Si", 0.5, 1.0, 0.2218], ["Si", 0.6667, 0.3333, 0.2218], ["Si", 0.8333, 0.6667, 0.2218], ["Si", 0.8333, 0.1667, 0.2218], ["C", 0.1667, 0.6667, 0.2357], ["C", 0.3333, 0.0, 0.2357], ["C", 0.1667, 0.1667, 0.2357], ["C", 0.3333, 0.5, 0.2357], ["C", 0.5, 0.8333, 0.2357], ["C", 0.5, 0.3333, 0.2357], ["C", 0.6667, 0.6667, 0.2357], ["C", 0.8333, 0.0, 0.2357], ["C", 0.6667, 0.1667, 0.2357], ["C", 0.8333, 0.5, 0.2357], ["C", 0.0, 0.8333, 0.2357], ["C", 0.0, 0.3333, 0.2357], ["H", 0.1667, 0.6667, 0.2592], ["H", 0.3333, 0.0, 0.2592], ["H", 0.1667, 0.1667, 0.2592], ["H", 0.3333, 0.5, 0.2592], ["H", 0.5, 0.8333, 0.2592], ["H", 0.5, 0.3333, 0.2592], ["H", 0.6667, 0.6667, 0.2592], ["H", 0.8333, 0.0, 0.2592], ["H", 0.6667, 0.1667, 0.2592], ["H", 0.8333, 0.5, 0.2592], ["H", 0.0, 0.8333, 0.2592], ["H", 0.0, 0.3333, 0.2592], ["O", 0.1562, 0.8363, 0.6417], ["La", 0.9751, 0.1343, 0.7748], ["O", 0.5338, 0.5116, 0.9641], ["O", 0.279, 0.249, 0.9054], ["O", 0.8571, 0.1635, 0.964], ["O", 0.5563, 0.0185, 0.8473], ["Ga", 0.5757, 0.1513, 0.7156], ["O", 0.8206, 0.6888, 0.8568], ["O", 0.9498, 0.8405, 0.7987], ["O", 0.997, 0.9949, 0.9641], ["Ga", 0.1535, 0.3049, 0.8905], ["O", 0.6876, 0.9971, 0.9151], ["Ga", 0.5583, 0.1958, 0.8452], ["O", 0.4758, 0.1861, 0.6876], ["O", 0.457, 0.863, 0.783], ["Ga", 0.3988, 0.0013, 0.7832], ["Ga", 0.3138, 0.0014, 0.6671], ["O", 0.647, 0.8353, 0.6413], ["Ga", 0.3602, 0.6129, 0.9261], ["Ga", 0.0127, 0.9602, 0.7026], ["Ga", 0.7489, 0.0531, 0.8405], ["O", 0.0086, 0.6739, 0.9189], ["O", 0.8788, 0.3508, 0.9177], ["O", 0.2732, 0.63, 0.7338], ["O", 0.7341, 0.368, 0.8478], ["O", 0.9841, 0.5082, 0.6399], ["O", 0.151, 0.326, 0.6409], ["O", 0.711, 0.5508, 0.8008], ["O", 0.6523, 0.6869, 0.7352], ["Ga", 0.9864, 0.1552, 0.6538], ["O", 0.9564, 0.0956, 0.6919], ["O", 0.1582, 0.8362, 0.9652], ["O", 0.6518, 0.3191, 0.6386], ["O", 0.1864, 0.3361, 0.8516], ["La", 0.0376, 0.4138, 0.835], ["O", 0.5525, 0.1384, 0.9045], ["Ga", 0.6695, 0.6782, 0.9397], ["Ga", 0.8596, 0.496, 0.9384], ["Ga", 0.7479, 0.1831, 0.8998], ["O", 0.6397, 0.0381, 0.6968], ["O", 0.3266, 0.1795, 0.9638], ["O", 0.345, 0.8704, 0.6911], ["Ga", 0.8759, 0.4939, 0.7166], ["O", 0.4963, 0.9993, 0.9626], ["Ga", 0.2366, 0.0599, 0.8824], ["O", 0.3421, 0.6546, 0.9638], ["O", 0.6007, 0.7118, 0.7974], ["O", 0.4084, 0.4022, 0.6915], ["Ga", 0.8333, 0.0023, 0.9393], ["Ga", 0.0191, 0.8282, 0.9405], ["O", 0.7803, 0.4879, 0.6825], ["Ga", 0.4234, 0.703, 0.8056], ["La", 0.5097, 0.3295, 0.9263], ["Ga", 0.8336, 0.1519, 0.7091], ["O", 0.446, 0.0831, 0.7462], ["O", 0.7745, 0.8941, 0.8444], ["Ga", 0.1619, 0.1493, 0.9413], ["O", 0.7348, 0.5009, 0.9081], ["Ga", 0.8778, 0.8664, 0.8752], ["O", 0.6913, 0.3581, 0.9628], ["O", 0.1783, 0.4652, 0.9125], ["Ga", 0.4745, 0.3206, 0.6614], ["La", 0.3794, 0.3439, 0.8164], ["O", 0.2013, 0.0408, 0.6933], ["Ga", 0.4964, 0.9576, 0.9242], ["Ga", 0.6181, 0.5795, 0.7681], ["Ga", 0.0184, 0.3391, 0.9418], ["La", 0.3209, 0.226, 0.7309], ["Ga", 0.4892, 0.8466, 0.6629], ["O", 0.7846, 0.0671, 0.7452], ["O", 0.9165, 0.7778, 0.69], ["O", 0.3917, 0.1927, 0.8578], ["La", 0.754, 0.3605, 0.7837], ["O", 0.519, 0.6067, 0.9131], ["O", 0.5098, 0.4868, 0.6393], ["O", 0.1429, 0.9895, 0.9182], ["O", 0.1603, 0.3158, 0.9642], ["La", 0.5606, 0.8407, 0.7377], ["O", 0.6903, 0.8368, 0.9635], ["Ga", 0.1819, 0.481, 0.7612], ["O", 0.335, 0.671, 0.6412], ["O", 0.0265, 0.5808, 0.8664], ["O", 0.2647, 0.9254, 0.8147], ["O", 0.009, 0.4183, 0.7811], ["O", 0.0614, 0.6286, 0.6973], ["O", 0.9995, 0.9578, 0.7431], ["O", 0.8369, 0.1853, 0.6394], ["O", 0.2981, 0.5117, 0.7943], ["O", 0.8574, 0.1934, 0.8678], ["O", 0.4909, 0.7201, 0.6908], ["O", 0.3519, 0.7733, 0.9101], ["La", 0.6687, 0.6535, 0.6795], ["O", 0.0666, 0.9905, 0.8583], ["Ga", 0.831, 0.5321, 0.8723], ["O", 0.3368, 0.1612, 0.6391], ["Ga", 0.1181, 0.9704, 0.8196], ["O", 0.9197, 0.3335, 0.6921], ["O", 0.8312, 0.1738, 0.8091], ["O", 0.7307, 0.3125, 0.7332], ["O", 0.8367, 0.6698, 0.6381], ["O", 0.0094, 0.1705, 0.9185], ["Ga", 0.1605, 0.7109, 0.8949], ["Ga", 0.3569, 0.8776, 0.8451], ["Ga", 0.2138, 0.7635, 0.7209], ["O", 0.2502, 0.8905, 0.8751], ["O", 0.1885, 0.1407, 0.7983], ["O", 0.9996, 0.4857, 0.9645], ["O", 0.8382, 0.673, 0.9623], ["O", 0.8416, 0.8422, 0.9159], ["O", 0.5202, 0.1856, 0.8039], ["Ga", 0.9904, 0.7919, 0.7595], ["O", 0.9942, 0.0036, 0.6383], ["O", 0.1797, 0.8364, 0.7541], ["La", 0.2556, 0.5079, 0.6839], ["O", 0.4718, 0.3913, 0.7664], ["Ga", 0.9851, 0.6862, 0.6637], ["Ga", 0.7671, 0.7305, 0.8197], ["Ga", 0.8207, 0.3581, 0.6598], ["O", 0.8759, 0.5965, 0.75], ["O", 0.1548, 0.3163, 0.7412], ["O", 0.4716, 0.9852, 0.6402], ["O", 0.3349, 0.7007, 0.8398]]}, "definitions": "The barrier for holes is the channel's valence edge less the insulator's, and that for electrons is the insulator's conduction edge less the channel's. By our own rule, the glass's valence edge passes over one filled level for every 20 anions, which in oxides usually puts it 0.2 to 0.7 eV under the highest, and with nitrogen can put it further. Its conduction edge passes over up to as many empty levels that are spread over fewer than ten atoms.", "run_times": ["r²SCAN and HSE06 on the channel's crystal (8 atoms): 8 s on 16 vCPUs (Intel Xeon).", "melt, quench and vibrations of the glass with PET-MAD, 6 runs (115 atoms): 2,805 to 3,115 s each on 4 vCPUs (AMD EPYC).", "r²SCAN relaxation of the glass in the DFT code, 6 runs (115 atoms): 160 to 260 s each on 16 vCPUs (AMD EPYC, Intel Xeon).", "levels of the glass in the DFT code, once with HSE06 and twice with dielectric-dependent PBE0, 6 runs (115 atoms): 448 to 508 s each on 16 vCPUs (AMD EPYC).", "melt and quench of the insulator on the channel with PET-MAD, 10 runs (290 atoms): 1,436 to 1,788 s each on 16 vCPUs (AMD EPYC).", "r²SCAN relaxation of the stack in the DFT code, 10 runs (386 atoms): 267 to 905 s each on 16 vCPUs (AMD EPYC, Intel Xeon)."]}